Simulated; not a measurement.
{"formula": "CaCuAs2O7", "space_group": "P2_1/c", "property": "band gap", "method": {"name": "HSE06, without phonons or spin–orbit coupling", "program": "dft", "known_error": "In our tests on nine magnetic oxides of copper, HSE06's gap was always wider than the measured one, by 1.4 eV on average."}, "notes": ["Excitations within a partly filled d shell can absorb light far below this gap.", "Coordinates of k are in the reciprocal axes of the conventional cell.", "The remaining notes are on the crystal's structure and ground state.", "r²SCAN can choose the wrong magnetic order, or give one to a crystal that really has none."], "values": {"band_gap_eV": 4.43, "gap_type": "direct", "valence_top_at": "zone-boundary point k = (0.5, 0.5, 0)", "conduction_bottom_at": "zone-boundary point k = (0.5, 0.5, 0)", "least_direct_gap_eV": 4.43, "sizes_of_the_largest_moments_within_atomic_spheres_μB": {"Cu": 0.78}}, "structure": {"cell": {"a": 7.224, "b": 8.934, "c": 9.268, "beta": 109.42}, "sites": [["Ca", "4e", 0.2487, 0.0659, 0.4428], ["Cu", "4e", 0.2158, 0.0516, 0.8186], ["As", "4e", 0.0221, 0.6992, 0.4554], ["As", "4e", 0.4193, 0.7389, 0.7353], ["O", "4e", 0.0048, 0.5886, 0.3052], ["O", "4e", 0.0103, 0.6196, 0.915], ["O", "4e", 0.1532, 0.1781, 0.9645], ["O", "4e", 0.249, 0.6406, 0.5827], ["O", "4e", 0.3487, 0.5809, 0.2166], ["O", "4e", 0.3672, 0.2294, 0.7995], ["O", "4e", 0.4259, 0.644, 0.8916]], "relaxed_in": "r²SCAN", "starting_structure": "a measured one from the Crystallography Open Database"}, "ground_state": {"method": "r²SCAN", "program": "dft", "energy_above_hull_meV_per_atom": 18, "band_gap_eV": 1.78, "magnetic_order": "antiferromagnetic"}, "run_times": {"this_property": ["HSE06 single point with band energies (44 atoms, 20 k-points, bands at 7 k-points, spin-polarised): 4.1 min on 32 vCPUs (AMD EPYC)."]}}